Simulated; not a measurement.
{"formula": "CsGeB3O7", "space_group": "Pna2_1", "property": "second-order optical susceptibility", "method": {"name": "r²SCAN perturbation theory to third order, for the electrons at low frequency with the ions held", "program": "The DFT code, with our own scripts for the figures over directions", "known_error": "In our tests on 17 crystals with gaps over 1.5 eV in r²SCAN, a main entry was typically 15% from the one measured with infrared light and at worst 3 times it, in NaNO₂, and small entries were far rougher."}, "notes": ["The response has local fields but no excitons, and keeps r²SCAN's own gap, which is about 5.5 eV on its k-mesh, though a mesh can miss the band edges.", "d is half of χ⁽²⁾, in Voigt's notation with x, y and z along a, b and c. Symmetry, and Kleinman's at low frequency, gives the entries that aren't listed, and all change sign in the inverted crystal.", "A powder's d is Kurtz and Perry's root mean square over orientations, which ignores phase matching. The largest d is a size, without its sign.", "Miller's ratio is the powder's d over the cube of the mean linear susceptibility.", "The remaining notes are on the crystal's structure and ground state.", "The gap in r²SCAN is typically 20 to 30% too narrow, by our tests."], "values": {"powder_d_pm_per_V": 0.69, "largest_d_with_pump_and_harmonic_polarised_alike_pm_per_V": 1.28, "light_polarised_for_that_d": "along c", "d_pm_per_V": {"d33": 1.28, "d32": -0.81, "d31": -0.36}, "refractive_indices_for_light_polarised": {"along a": 1.566, "along b": 1.582, "along c": 1.61}, "miller_ratio_pm_per_V": 0.198}, "structure": {"cell": {"a": 9.58, "b": 9.855, "c": 7.018}, "sites": [["Cs", "4a", 0.0035, 0.1723, 0], ["Ge", "4a", 0.2275, 0.3891, 0.4876], ["B", "4a", 0.0411, 0.718, 0.9531], ["B", "4a", 0.1517, 0.5644, 0.1919], ["B", "4a", 0.1733, 0.509, 0.8612], ["O", "4a", 0.0744, 0.6741, 0.1477], ["O", "4a", 0.0932, 0.6159, 0.8129], ["O", "4a", 0.1043, 0.8507, 0.9147], ["O", "4a", 0.1095, 0.2625, 0.4307], ["O", "4a", 0.1856, 0.5459, 0.3802], ["O", "4a", 0.1997, 0.4767, 0.0523], ["O", "4a", 0.2356, 0.4222, 0.7346]], "relaxed_in": "r²SCAN", "starting_structure": "a measured one from the Crystallography Open Database"}, "ground_state": {"method": "r²SCAN", "program": "dft", "energy_above_hull_meV_per_atom": 0, "magnetic_order": "none"}, "run_times": {"this_property": ["r²SCAN DFPT Raman tensors and χ⁽²⁾ with their ground state (48 atoms, 12 k-points, further k-points of its own for the field's response): 5.2 min on 16 vCPUs (Intel Xeon)."]}}